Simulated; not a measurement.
{"formula": "SrCuSF", "space_group": "P4/nmm", "property": "doping limits", "method": {"name": "r²SCAN supercells of the charged native defects, at one k-point, corrected for their size, and set against HSE06's band edges", "program": "VASP 6.6.1, with our DFT code for the band edges and the permittivity, and pydefect 0.10.1 for the correction", "known_error": "Where two crystals' limits differed by 0.75 eV or more, the one with the lower value had reached the higher measured carrier density in 26 of 26 p-type pairs, mostly against three oxides, and 36 of 47 n-type ones, and in wide gaps the limits can be too hopeful by 0.7 eV or more."}, "notes": ["The limits are from vacancies of Sr, Cu, S and F; interstitial Sr, Cu, S and F; the antisites F on S, F on Sr, F on Cu, S on Sr, S on Cu, Sr on F, Sr on S, Sr on Cu, Cu on F, Cu on S, S on F and Cu on Sr. Net charges are in brackets, with any spin. With its electrons paired, each is taken at its usual charges, or, if it has none, at growing charges of both signs, up to one that is too great for it, and beyond 4 only as far as its ions' full charges lead. Unpaired electrons are tried where one of those states has a level for them. A listed state needn't be the defect's stable one anywhere in the gap, and at a high charge may include carriers that the host traps beside it. The supercell has 64 atoms, and its images lie 11.1 Å apart. There, at one mean-value k-point, away from Γ, VASP relaxed 100 defect structures with PBEsol, and then, with r²SCAN, each defect's best at each charge that it held. A relaxation stops, often at its first step in the second functional, once it is predicted to gain under 4 meV more in the first or 8 meV in the second, and that gain is counted. One that runs out of steps may have up to 50 meV left. The size correction (after Kumagai and Oba) uses a static permittivity of 10.9 to 13.3 by axis.", "A limit is the Fermi level at which the first of these native defects costs nothing, and says nothing of whether a dopant dissolves or is shallow. The growth may be as rich in F as the element is at 0 K, and isn't limited by the hot gas.", "Aligned by the mean electrostatic potential, HSE06's valence-band top lies 0.71 eV below r²SCAN's, and its conduction-band bottom 0.10 eV above r²SCAN's, whose gap is 2.06 eV with the supercell's settings. HSE06 can make a gap this wide too narrow, and both limits too hopeful. In our tests the limits were up to 0.7 eV too hopeful in main-group oxides and nitrides, and the gaps fell shortest in salts, while those of titanates and a tantalate were about right. The chemical potentials are bounded by the crystal's competing phases, calculated in our DFT code with r²SCAN at 0 K. Any lower form of its own formula is ignored.", "The remaining notes are on the crystal's structure and ground state.", "r²SCAN puts Cu's and Ag's filled d levels too high, so such a compound's gap is typically 0.6 to 1.1 eV too narrow, and can close."], "values": {"host_band_gap_eV": 2.87, "p_type_limit_above_valence_band_eV": -0.71, "n_type_limit_below_conduction_band_eV": 1.87, "growth_for_these_limits": "the best for each doping"}, "structure": {"origin_choice": 2, "cell": {"a": 3.935, "c": 8.664}, "sites": [["Sr", "2c", 0.25, 0.25, 0.3308], ["Cu", "2a", 0.75, 0.25, 0], ["S", "2c", 0.25, 0.25, 0.8396], ["F", "2b", 0.75, 0.25, 0.5]], "relaxed_in": "r²SCAN", "starting_structure": "a calculated one from the Materials Project"}, "ground_state": {"method": "r²SCAN", "program": "our DFT code", "energy_above_hull_meV_per_atom": 0, "magnetic_order": "none"}, "notes_on_the_results": {"notes": ["p-type limit: −0.71 eV, counted from the valence-band top into the gap, and so inside the band. Only with the Fermi level there would the F vacancy (+) cost nothing. This is in the growth that favours p-type doping most, with chemical potentials, counted from the elements at 0 K, of −4.59 eV for Sr, −0.23 eV for Cu, −0.34 eV for S and −4.07 eV for F, in equilibrium with solid SrF₂ from the Materials Project, solid SrS from the Materials Project and solid CuS from the Materials Project.", "In that growth, with the Fermi level at the valence-band top, the formation energies, in the order in which the donors would pin it, are 0.71 eV for the F vacancy (+), 1.64 eV for the S vacancy (2+), 1.28 eV for F on S (+), 1.28 eV for interstitial Cu (+), 3.15 eV for Cu on F (2+), 6.71 eV for Sr on S (4+), 5.81 eV for Sr on F (3+), 2.44 eV for Cu on S (+), 7.34 eV for Sr on S (3+, spin 1/2), 2.98 eV for the S vacancy (+, spin 1/2), 5.96 eV for interstitial Sr (2+), 3.10 eV for Sr on Cu (+), 6.74 eV for Sr on S (2+), 7.81 eV for Sr on F (2+, spin 1/2), 4.25 eV for Cu on F (+, spin 1/2), 8.62 eV for Sr on S (+, spin 1/2) and 10.45 eV for Sr on F (+). Where a defect costs more at a greater charge, by these energies it never takes that charge with the Fermi level in the gap. Around the F vacancy (+), its 4 nearest Sr (at first 2.45 Å away) move about 0.15 Å outwards, and its 4 nearest F (at first 2.78 Å away) move about 0.2 Å inwards.", "n-type limit: 1.87 eV, counted from the conduction-band bottom into the gap. With the Fermi level there, the Cu vacancy (−) costs nothing. This is in the growth that favours n-type doping most, with chemical potentials, counted from the elements at 0 K, of −4.13 eV for Sr, 0.00 eV for Cu, −0.80 eV for S and −4.30 eV for F, in equilibrium with elemental Cu, solid SrF₂ from the Materials Project and solid SrS from the Materials Project.", "In that growth, with the Fermi level at the conduction-band bottom, the formation energies, in the order in which the acceptors would pin it, are −1.87 eV for the Cu vacancy (−), −2.34 eV for the Sr vacancy (2−), −1.76 eV for F on Sr (3−), −0.81 eV for F on Cu (2−), −1.06 eV for S on Sr (4−), −0.66 eV for S on Sr (3−, spin 1/2), −0.30 eV for S on Sr (2−), −0.05 eV for Cu on Sr (2−, spin 1/2), 0.10 eV for interstitial F (−), 0.11 eV for Cu on Sr (−), 1.15 eV for interstitial S (2−), 4.08 eV for Cu on S (4−, spin 1/2), 1.07 eV for S on F (−), 2.18 eV for the S vacancy (2−), 3.28 eV for Cu on S (3−, spin 1), 2.85 eV for Cu on S (2−, spin 1/2), 1.47 eV for F on Cu (−, spin 1/2), 2.08 eV for interstitial S (−, spin 1/2), 2.23 eV for the S vacancy (−, spin 1/2), 2.75 eV for Cu on S (−), 3.00 eV for the F vacancy (−), 9.90 eV for Sr on S (2−) and 9.80 eV for Sr on S (−, spin 1/2). Where a defect costs more at a greater charge, by these energies it never takes that charge with the Fermi level in the gap. For Sr on F (−) and Sr on F (3−) there is only a rough estimate from PBEsol, by which each would pin the Fermi level later. Around the Cu vacancy (−), its 4 nearest S (at first 2.41 Å away) move about 0.05 Å outwards, and its 4 nearest Cu (at first 2.78 Å away) move about 0.05 Å inwards.", "Interstitial F (+), F on Sr (+), F on Cu (2+), F on Cu (+), S on Sr (2+), S on Sr (+), S on Cu (3+), S on Cu (+), S on Cu (2+), Cu on F (4+), Cu on F (3+), Cu on S (3+), Cu on S (2+) and F on Sr (−) are left out, since each doesn't hold that charge here, and takes electrons from the valence band or from distant atoms. F on Cu (4−), F on Cu (3−), Sr on S (4−), Sr on S (3−), Cu on F (2−) and Cu on F (−) are left out, since each doesn't hold that charge here, and gives electrons to the conduction band or to distant atoms. Whether a defect holds a charge was tested only in PBEsol or r²SCAN, so a state that is left out might be held with the Fermi level between r²SCAN's band edge and HSE06's. The p-type limit lies beyond r²SCAN's own band edge, so such a state could pin the Fermi level sooner. A hole or an electron in a wide orbital that is made of a band's own states is taken to move with that band's edge from r²SCAN to HSE06. The formation energies above include that change, which is 0.71 eV for the S vacancy (+, spin 1/2), 0.71 eV for Sr on S (3+, spin 1/2), 0.20 eV for the F vacancy (−) and 0.71 eV for F on Cu (−, spin 1/2). Far inside a band, a charge state that wasn't calculated can form first. So may one that the defect doesn't hold at the band's edge. Such a limit can therefore be too hopeful, by up to about 1 eV."]}, "run_times": {"this_property": ["Our DFT code, r²SCAN single point (8 atoms, 64 k-points): 7 s on 4 vCPUs (AMD EPYC).", "Our DFT code, HSE06 single point (8 atoms, 64 k-points): 14 s on 16 vCPUs (AMD EPYC).", "Our DFT code, r²SCAN single point with band energies (8 atoms, 128 k-points, bands at 4 k-points): 9 s on 4 vCPUs (AMD EPYC).", "Our DFT code, r²SCAN DFPT Γ-point phonons, permittivity and Born charges with their ground state (8 atoms, 100 k-points, further k-points of its own for the field's response): 30 s on 16 vCPUs (AMD EPYC).", "pydefect, finite-size charge corrections, 141 runs: 2 to 3 s each on 4 vCPUs, summing to 4.9 min.", "Its runs, timed or not, include those on the perfect crystal, and any on an element, but not those behind its hull of competing phases."]}}